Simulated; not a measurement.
{"series": "Sc on Li's site in different crystals", "what_changes": "the host, in order of its band gap", "about": "These values are gathered from the members' own records, and the series may have further members that aren't given here. A pair of members is compared in the methods that have both. The methods disagree on it if two put it in opposite orders, each by more than any stated margin, and it's otherwise too close to tell if one is within that margin. Signs are counted likewise. A percentage is null where the mean size is within the margin. Agreement between methods doesn't show that they're right.", "quantities": [{"quantity": "formation energy from the elements at 0 K, with the Fermi level in mid-gap, in eV", "methods_and_checks": ["The guest comes from its element at 0 K, and any atom that it replaces returns to its own, so no compound limits their chemical potentials. The Fermi level is in the middle of HSE06's gap, and each method has its own lowest charge there. The elements have r²SCAN's structures and magnetic orders in each method, but for weak moments and moves worth under 0.05 eV, and any change that r²SCAN found in a larger supercell is added in each. Unless it's noted otherwise, the r²SCAN and rev-vdW-DF2 values are VASP's, shifted by our DFT code's difference from it on single points in r²SCAN. The HSE06 value comes from the same code and supercells as its levels, with no dispersion forces. The rev-vdW-DF2 value comes from single points in VASP on r²SCAN's structures and spins, at each charge within 0.5 eV of the lowest in r²SCAN. HSE06's and rev-vdW-DF2's formation energies haven't been checked against measurements."], "members": [{"member": "LiNbO3 (R3c)", "note": "HSE06's value rests on elemental Sc, and a hybrid is poorly suited to a metal with partly filled d bands.", "r²SCAN": -5.01, "HSE06": -5.08, "rev-vdW-DF2": -4.64}, {"member": "LiTaO3 (R3c)", "note": "HSE06's value rests on elemental Sc, and a hybrid is poorly suited to a metal with partly filled d bands.", "r²SCAN": -4.38, "HSE06": -4.56, "rev-vdW-DF2": -4.07}], "agreement": {"margin": 0.1, "all methods": {"on_each_member's_sign": {"agree": 2, "disagree": 0}, "on_each_pair's_order": {"agree": 1, "disagree": 0}}, "HSE06 against r²SCAN": {"on_each_member's_sign": {"agree": 2, "disagree": 0}, "on_each_pair's_order": {"agree": 1, "disagree": 0}, "mean_difference": -0.125, "mean_absolute_difference_as_percent_of_the_mean_size": 2.7, "mean_absolute_difference_in_changes_between_members_as_percent_of_their_mean_size": 17.5}, "rev-vdW-DF2 against r²SCAN": {"on_each_member's_sign": {"agree": 2, "disagree": 0}, "on_each_pair's_order": {"agree": 1, "disagree": 0}, "mean_difference": 0.34, "mean_absolute_difference_as_percent_of_the_mean_size": 7.2, "mean_absolute_difference_in_changes_between_members_as_percent_of_their_mean_size": 9.5}}}]}